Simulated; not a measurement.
{"formula": "Sr8Cr3N8", "space_group": "C2/m", "property": "electric field gradients and quadrupole couplings", "method": {"name": "r²SCAN", "program": "dft", "known_error": "In our tests on 74 crystals, none a known magnet or with a U, 83 quadrupole couplings lay typically 10% from the measured ones, but small ones can be far off, and in four salts with nearly degenerate d orbitals Fe's Mössbauer splittings were mostly 1.6 to 3 times too large."}, "notes": ["The gradients are for atoms at rest. Vzz is the tensor's principal value of largest size. A coupling is the size of eQVzz/h, for the isotope's tabulated quadrupole moment Q (Stone, IAEA, INDC(NDS)-0833, 2021). A site's number counts its element's sites in the structure's order.", "The remaining notes are on the crystal's structure and ground state.", "r²SCAN can choose the wrong magnetic order, or give one to a crystal that really has none.", "r²SCAN puts the magnetic metals Cr, Fe and Co too low in energy beside many of their compounds, so this crystal's energy above the hull may be too high."], "caution": "Some of these results are doubtful; see the notes after them.", "values": {"sites": {"Sr1": {"Vzz_1e21_V_per_m2": 6.11, "asymmetry": 0.08, "isotope": "87Sr", "quadrupole_coupling_size_MHz": 45.1, "highest_NQR_line_MHz": 7.51}, "Sr2": {"Vzz_1e21_V_per_m2": -7.79, "asymmetry": 0.81, "isotope": "87Sr", "quadrupole_coupling_size_MHz": 57.5, "highest_NQR_line_MHz": 9.05}, "Sr3": {"Vzz_1e21_V_per_m2": -5.01, "asymmetry": 0.86, "isotope": "87Sr", "quadrupole_coupling_size_MHz": 36.9, "highest_NQR_line_MHz": 5.77}, "Sr4": {"Vzz_1e21_V_per_m2": -5.98, "asymmetry": 0.92, "isotope": "87Sr", "quadrupole_coupling_size_MHz": 44.1, "highest_NQR_line_MHz": 6.82}, "Cr1": {"Vzz_1e21_V_per_m2": -17.3, "asymmetry": 0.02, "isotope": "53Cr", "quadrupole_coupling_size_MHz": 62.8, "highest_NQR_line_MHz": 31.4}, "Cr2": {"Vzz_1e21_V_per_m2": 13.1, "asymmetry": 0.05, "isotope": "53Cr", "quadrupole_coupling_size_MHz": 47.7, "highest_NQR_line_MHz": 23.8}, "N1": {"Vzz_1e21_V_per_m2": -3.4, "asymmetry": 0.03, "Vzz_axis": "towards a neighbouring Cr", "isotope": "14N", "quadrupole_coupling_size_MHz": 1.68, "highest_NQR_line_MHz": 1.27}, "N2": {"Vzz_1e21_V_per_m2": 4.33, "asymmetry": 0.19, "Vzz_axis": "along b", "isotope": "14N", "quadrupole_coupling_size_MHz": 2.14, "highest_NQR_line_MHz": 1.7}, "N3": {"Vzz_1e21_V_per_m2": 4.37, "asymmetry": 0.36, "Vzz_axis": "along b", "isotope": "14N", "quadrupole_coupling_size_MHz": 2.16, "highest_NQR_line_MHz": 1.82}, "N4": {"Vzz_1e21_V_per_m2": 4.09, "asymmetry": 0.32, "Vzz_axis": "along b", "isotope": "14N", "quadrupole_coupling_size_MHz": 2.02, "highest_NQR_line_MHz": 1.67}}}, "structure": {"cell": {"a": 19.042, "b": 5.301, "c": 7.594, "beta": 106.91}, "sites": [["Sr", "4i", 0.0975, 0, 0.4498], ["Sr", "4i", 0.1669, 0, 0.9691], ["Sr", "4i", 0.3027, 0, 0.6997], ["Sr", "4i", 0.4696, 0, 0.23], ["Cr", "2a", 0, 0, 0], ["Cr", "4i", 0.3126, 0, 0.2972], ["N", "4i", 0.026, 0, 0.7926], ["N", "4i", 0.2274, 0, 0.3332], ["N", "4i", 0.3182, 0, 0.0779], ["N", "4i", 0.3916, 0, 0.4813]], "relaxed_in": "r²SCAN", "starting_structure": "a calculated one from the Materials Project"}, "ground_state": {"method": "r²SCAN", "program": "dft", "energy_above_hull_meV_per_atom": 58, "magnetic_order": "antiferromagnetic"}, "notes_on_the_results": {"notes": ["By Löwdin's projections, N2's p orbital along the axis of Vzz holds 1.26 electrons, and the two across it 1.42 each on average; N3's p orbital along the axis of Vzz holds 1.25 electrons, and the two across it 1.41 each on average; N4's p orbital along the axis of Vzz holds 1.27 electrons, and the two across it 1.42 each on average. These counts move charge from anions to cations, so they compare only between sites with like neighbours, and to about 0.03 electron. In our tests an imbalance of under 0.2 electron followed the gradient poorly.", "The gradients are those of the magnetic state, whose order, uneven filling of the orbitals or slight distortion can give a site a gradient or an asymmetry that the structure's symmetry forbids. Where it makes a site's atoms differ, the largest is given. Vzz runs from −5.01 to +4.98 at Sr3 and from −5.98 to −5.42 at Sr4. An NQR line leaves out the hyperfine field of that order, which would split it.", "Where the asymmetry is near 1, Vzz's sign and axis say little.", "The remaining notes are on the crystal's structure and ground state.", "In its magnetic order, a distortion shifts atoms by up to 0.02 Å, which is averaged out in the structure that is given.", "Calculated moments can open a gap as narrow as this crystal's in one that is really a metal, as r²SCAN's do in TaSe₂, though a real gap may also be wider."]}, "run_times": {"this_property": ["r²SCAN single point with electric field gradients (76 atoms, 96 k-points, spin-polarised): 25 min on 32 vCPUs (AMD EPYC).", "r²SCAN single point (76 atoms, 96 k-points, spin-polarised): 24 min on 32 vCPUs (AMD EPYC).", "Together these used 26 vCPU-hours."]}}